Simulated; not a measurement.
{"formula": "Ba6P2SBr2", "space_group": "C2/m", "property": "orbital make-up of the electronic states", "method": {"name": "r²SCAN+rVV10, with Löwdin's projections of the states", "program": "our DFT code", "known_error": "In our tests on 61 crystals, our DFT code and VASP agreed within 0.05 eV on a centre and 1 point on a share nine times in ten, but another choice of orbitals often changes a share by 10 to 60% of itself, and typically moves a centre by 0.1 eV, or by 0.3 for an early metal's d and 0.7 for a metal's p."}, "notes": ["Our DFT code projects the states on free atoms' orbitals, made orthogonal by Löwdin's method, and our own script averages over energy, so counts and shares are approximate.", "A shell's centre is the mean energy of the middle 80% of its filled states, over all its element's atoms, and its marks are the means around their 10% and 90% points. Its count includes its share of the bonds, so a formally empty shell has one too.", "Energies are from the Fermi level, and states are counted down to −17 eV. A shell may have gaps between its marks, so its centre is a mean and needn't be a level. Weight in a distant band can pull a mark far out, and the centre too.", "Densities of states are of both spins, and are converged to about 5%, except beside narrow peaks and in dips. Those at the Fermi level are averaged over about 0.1 eV, so beside a steep edge they take in its tail.", "The rest of the states lies in shells that aren't named, such as most elements' outer s, or in no orbital, as between the atoms. Most metals' empty p shells aren't projected on, so their neighbours' counts and shares take in part of that weight.", "The empty d shell of Ba is projected on for the shares, and not for the counts.", "The d shell of Ba is wide enough to take in part of the neighbours' states, so its weight at the Fermi level can be too high.", "These states are calculated without spin–orbit coupling, which would split Ba 5p and Br 4p."], "caution": "The crystal's structure or ground state is in some doubt; see the notes after the results.", "structure": {"cell": {"a": 8.032, "b": 13.852, "c": 8.096, "beta": 109.35}, "sites": [["Ba", "4i", 0.2632, 0, 0.7787], ["Ba", "8j", 0.2426, 0.167, 0.2222], ["P", "4g", 0, 0.3319, 0], ["S", "2a", 0, 0, 0], ["Br", "4h", 0, 0.1665, 0.5]], "relaxed_in": "r²SCAN+rVV10", "starting_structure": "a calculated one from the Alexandria database"}, "values": {"filled_shells": {"Ba 5p": {"electrons_per_atom": 6.0, "centre_eV": -14.52, "lower_mark_eV": -14.9, "upper_mark_eV": -14.2}, "P 3p": {"electrons_per_atom": 5.0, "centre_eV": -2.14, "lower_mark_eV": -2.8, "upper_mark_eV": -1.9}, "S 3p": {"electrons_per_atom": 5.5, "centre_eV": -3.86, "lower_mark_eV": -4.0, "upper_mark_eV": -3.8}, "Br 4p": {"electrons_per_atom": 5.8, "centre_eV": -5.93, "lower_mark_eV": -6.1, "upper_mark_eV": -5.8}}, "states_at_the_fermi_level_per_eV_per_atom": 0.43, "mean_states_per_eV_per_atom_in_ranges_from_the_fermi_level": {"−1.5 to 0 eV": 0.12, "−0.3 to 0 eV": 0.29, "0 to 0.3 eV": 0.66, "0 to 1.5 eV": 0.66}, "shares_at_the_fermi_level_percent": {"Ba 5d": 81, "P 3p": 2, "Br 4p": 1, "the rest": 16}, "states_at_the_fermi_level_per_eV_per_atom_of_its_element": {"Ba 5d": 0.64, "P 3p": 0.036, "S 3p": 0.02, "Br 4p": 0.015}}, "ground_state": {"method": "r²SCAN+rVV10", "program": "our DFT code", "energy_above_hull_meV_per_atom": 26, "magnetic_order": "ferromagnetic"}, "notes_on_the_results": {"notes": ["Within 1.5 eV of the Fermi level the density of states, per eV and atom and averaged over about 0.1 eV, is highest (0.81) at the upper end of that range. Unaveraged, it is under 0.002, as in a gap or a very light band, from about −1.78 to −1.28 eV.", "The remaining notes are on the crystal's structure and ground state.", "DFT often gives a metal weak moments that the real one lacks, so this one's may not be real.", "The ground state's Fermi level lies about 0.4 eV above a gap of about 0.4 eV, with 1 electron between them for every 11 atoms."]}, "run_times": {"this_property": ["Our DFT code, r²SCAN+rVV10 single point with density of states, 2 runs (11 atoms, 180 k-points, 900-point k-mesh for the density of states, spin-polarised): 2.5 to 4.3 min each on 16 vCPUs.", "Of these, the runs added for the analysis of the shells (methods run: r²SCAN+rVV10) used 69 vCPU-minutes.", "Of these, the runs added for the analysis of the Fermi level (methods run: r²SCAN+rVV10) used 39 vCPU-minutes.", "A calculation may also rest on runs that weren't added for it."]}}